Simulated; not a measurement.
{"step": "W(CH3NCH2)(N(CH3)2)* → W(N(CH3)2)* + CH3NCH2*", "face": "W(110)", "about": "Part of a network of reactions for the thermal atomic layer deposition of W on itself. The slab was cut from the crystal at rev-vdW-DF2's lattice (a = 3.172 Å), and is 6.7 Å thick, with its lowest 50% of atoms held. In rev-vdW-DF2's tests of this slab with Cl, CO and an adatom, a finer k-mesh than the energies' moved an energy of adsorption by up to 0.04 eV (2.1%), a wider cell (where the site was the same) by 0.010 eV (0.5%), and more held layers by 0.02 eV (0.8%), where the percentages are of those energies' mean size.", "method": "Plane-wave PAW DFT in our DFT code. rev-vdW-DF2 made the structures and vibrations, from starts that learned potentials proposed, and r²SCAN+rVV10, optB88-vdW and RPBE are single points on those structures. optB88-vdW is close kin to rev-vdW-DF2, so their agreement shows little, and RPBE has no dispersion, so it binds large fragments too weakly. A star marks what is adsorbed. Each fragment is alone in its cell on a clean face, where a film that grows is crowded and rough. Energies are electronic, with no zero-point energy unless they say so. The slab is W64, with its lowest 32 atoms held, in a cell of 1.14 nm² by 25 Å, with a dipole correction. Its k-mesh is 3×3 for structures and 3×3 for energies, which are extrapolated from a Gaussian smearing of 0.2 eV. Each energy had a search for lower electronic states. rev-vdW-DF2's also tested for a magnet, and the other methods have spin only where it found one. Wavenumbers are with the slab held still, so by the reduced mass the stretch of a bond to one of its atoms is too low, by up to about half where that atom is much the lighter. Reactants and products are each at their lowest found, and apart, from runs that aren't among those timed here. Atoms count as bonded within 1.22 times the sum of their covalent radii plus 0.1 Å, and hollows of different stacking aren't told apart.", "search": "The learned potential PET-MAD began 18 scans and 40 guesses with the bonds half made, and refined the lowest, which it also tried at 24 other places. Another learned potential climbed from 32 copies of the lowest tops. DFT tried 2 of the lowest paths, and a lower one may exist. Moves between sites and conformers are taken to be faster than the step. One calculator jumped between all these structures, which is the likely cause of any warning on its trajectory's energy.", "known_errors": ["Against 15 barriers of small molecules on Ru, Rh, Ir and NiAl, derived from measurements (three are those of functionals that match molecular beams, one of them RPBE), the mean absolute error was 0.41 eV (46% of the mean size) in rev-vdW-DF2, 0.50 (55%) in r²SCAN+rVV10, 0.35 (39%) in optB88-vdW and 0.16 (18%) in RPBE. On average rev-vdW-DF2 put the 7 from the gas 0.56 eV (77%) too low, the 5 splittings on the surface 0.29 eV (31%) too low and the 3 recombinations 0.28 eV (22%) too high. In rev-vdW-DF2, 29 differences between them of over 0.2 eV (0.87 on average) were 58% off, and 86% had the right sign. So rev-vdW-DF2 missed our pass mark (0.2 eV and 25%, with differences under 50% off and 85% right in sign). RPBE met it. Trends between faces are barely tested. No measured case had a halogen, a precursor or a large ligand, or was on Mo or a silicide.", "In all 26 whole reactions that were checked against tabulated enthalpies (of metal halides, carbonyls and RuO₄), all four methods put the way from the gaseous precursor to the film too far uphill, by a mean 1.6 to 1.9 eV a molecule (47% to 57% of the mean size). Their spread doesn't show this error, and how it's shared among the steps is unknown.", "A random 162 steps were searched again on PET-MAD alone, about three times as hard and from another seed. In rev-vdW-DF2 its top was over 0.1 eV lower (about 14% of a typical barrier) in 24, and that much higher in 11. Only 10 of the lower ones were converged saddles that lead to the products, and those were at most 0.5 eV lower.", "As a test of the program alone, VASP made r²SCAN+rVV10 single points on the same structures for 1099 steps of smaller fragments without spin. Its barriers differed from our DFT code's by a mean 0.004 eV (0.6% of their mean size), and by at most 0.03."], "outcome": "The top is a saddle that was converged on DFT's forces, with a negative curvature along its mode. DFT relaxations from its two sides gave the structures before and after it. Those could stop at 0.05 eV/Å, so either may be a shelf and no true minimum.", "top_above_the_reactants_eV": {"rev-vdW-DF2": 1.16, "r²SCAN+rVV10": 1.29, "optB88-vdW": 1.13, "RPBE": 1.14, "range": "0.16 eV, 14% of their mean size (0.16 eV without RPBE)"}, "reaction_energy_eV": {"rev-vdW-DF2": 0.65, "r²SCAN+rVV10": 0.69, "optB88-vdW": 0.66, "RPBE": 0.59, "range": "0.10 eV, 15% of their mean size (0.04 eV without RPBE)", "signs": "agree"}, "rates": {"about": "By transition-state theory, at kT/h over the highest in free energy of the top and the two sides, with no tunnelling, diffusion or count of equivalent paths. Where two fragments meet, a constant is per site, and is to be multiplied by both coverages. The adsorbate's atoms vibrate harmonically on a rigid slab, with imaginary modes and those under 50 cm⁻¹ raised to that, which understates the entropy of what is loosely bound.", "°C": [200, 300, 400], "forward": {"rev-vdW-DF2_zero_point_change_to_the_top_eV": -0.02, "rev-vdW-DF2_prefactor_over_the_top_at_300_°C_per_s": "1.3e+13", "log10_rate_constant_per_s": {"rev-vdW-DF2": [1.0, 3.1, 4.7], "r²SCAN+rVV10": [-0.4, 2.0, 3.7], "optB88-vdW": [1.3, 3.4, 4.9], "RPBE": [1.1, 3.3, 4.8], "range": [1.7, 1.4, 1.2], "range_without_RPBE": [1.7, 1.4, 1.2]}}, "backward": {"rev-vdW-DF2_zero_point_change_to_the_top_eV": 0.0, "rev-vdW-DF2_prefactor_over_the_top_at_300_°C_per_s": "3.0e+12", "log10_rate_constant_per_s": {"rev-vdW-DF2": [7.1, 8.1, 8.7], "r²SCAN+rVV10": [6.1, 7.2, 8.0], "optB88-vdW": [7.5, 8.3, 9.0], "RPBE": [6.6, 7.6, 8.3], "range": [1.4, 1.1, 1.0], "range_without_RPBE": [1.4, 1.1, 1.0]}}}, "in_rev-vdW-DF2": {"apart": {"W(CH3NCH2)(N(CH3)2)*": "W to 4 W; C to 3 W; H to 1 W; N to 1 W (×2)", "W(N(CH3)2)*": "W to 4 W; N to 1 W", "CH3NCH2*": "C to 3 W; H to 1 W; N to 2 W"}, "along_the_path": {"before": {"eV_against_the_top_on_the_structures_mesh": -1.15, "parting_W1–N5_Å": 2.12, "bonded": "W to 4 W; C to 3 W; H to 1 W; N to 1 W (×2)"}, "top": {"eV_against_the_top_on_the_structures_mesh": 0.0, "parting_W1–N5_Å": 3.02, "bonded": "W to 4 W; C to 2 W; H to 1 W; N to 2 W; N to 1 W"}, "after": {"eV_against_the_top_on_the_structures_mesh": -0.15, "parting_W1–N5_Å": 3.67, "bonded": "W to 4 W; C to 2 W; H to 1 W; N to 2 W; N to 1 W"}}, "at_the_top": {"bonds_to_the_slab_Å": {"W1–W(s)": [2.47, 2.51, 2.86, 2.92], "C2–W(s)": [2.27, 2.38], "H4–W(s)": [2.09], "N5–W(s)": [2.12, 2.48], "N14–W(s)": [2.22]}, "own_bonds_Å": {"C2–H4": 1.15, "C2–N5": 1.44, "N5–C6": 1.47, "W1–N14": 2.11, "C10–N14": 1.48, "N14–C15": 1.48}, "bader_charge_e": -1.1, "bader_charges_e": {"W1": 0.25, "C2": -0.06, "N5": -1.12, "C6": 0.3, "C10": 0.28, "N14": -1.12, "C15": 0.29}, "work_function_eV": {"clean": 5.02, "with_it": 3.68}, "d_band_centre_of_the_bonded_atoms_when_clean_eV": 0.0, "largest_move_of_a_slab_atom_Å": 0.2, "wavenumbers_cm-1": "175i 59 78 102 135 152 160 169 178 202 232 252 262 269 288 308 401 431 498 533 602 881 901 984 990 1052 1072 1092 1101 1106 1112 1178 1194 1363 1372 1386 1390 1404 1413 1419 1424 1424 1427 2367 2864 2868 2889 2918 2922 2952 2958 2986 2989 2999", "structure_Å": "W1 0.00 0.00 1.93; C2 1.39 -3.49 1.94; H3 1.72 -4.15 2.76; H4 0.25 -3.39 2.06; N5 2.06 -2.21 1.91; C6 2.96 -1.94 3.05; H7 3.64 -2.79 3.22; H8 2.37 -1.77 3.97; H9 3.55 -1.04 2.83; C10 -2.68 0.53 3.17; H11 -2.38 0.41 4.23; H12 -3.62 1.12 3.14; H13 -2.87 -0.45 2.73; N14 -1.63 1.25 2.41; C15 -1.28 2.48 3.16; H16 -1.03 2.23 4.21; H17 -2.15 3.17 3.16; H18 -0.43 2.98 2.70; W(s) 1.88 -1.21 0.05; W(s) 0.95 1.36 0.05; W(s) -0.92 -1.24 0.01; W(s) -1.81 1.37 0.20; W(s) 2.74 -3.80 0.14; W(s) 0.02 -3.81 0.03"}}, "run_times": ["a search for a fragment's poses with the learned potential PET-MAD (82 atoms): 590 s on 16 vCPUs (AMD EPYC).", "a search for a step's saddles with the learned potential PET-MAD (82 atoms): 852 s on 16 vCPUs (AMD EPYC).", "rev-vdW-DF2 search for a saddle and its ends in our DFT code, with the learned potential PET-MAD choosing the steps (82 atoms): 1,601 s on 16 vCPUs (AMD EPYC).", "rev-vdW-DF2 relaxation of a slab in our DFT code (64 atoms): 78 s on 16 vCPUs (Intel Xeon).", "rev-vdW-DF2 single point on a slab in our DFT code, with a search for lower electronic states, 3 runs (64 to 82 atoms): 122 to 452 s each on 16 vCPUs (AMD EPYC, Intel Xeon).", "r²SCAN+rVV10 single point on a slab in our DFT code, with a search for lower electronic states, 2 runs (64 to 82 atoms): 151 to 223 s each on 16 vCPUs (AMD EPYC).", "optB88-vdW single point on a slab in our DFT code, with a search for lower electronic states, 2 runs (64 to 82 atoms): 45 to 98 s each on 16 vCPUs (AMD EPYC, Intel Xeon).", "RPBE single point on a slab in our DFT code, with a search for lower electronic states, 2 runs (64 to 82 atoms): 29 to 189 s each on 16 vCPUs (AMD EPYC, Intel Xeon).", "searches for saddles and their ends with a learned potential, and not DFT (82 atoms): 27 s on one shared H100.", "rev-vdW-DF2 force constants of an adsorbate by finite differences in our DFT code, 3 runs (82 atoms): 988 to 1,119 s each on 16 vCPUs (AMD EPYC)."]}